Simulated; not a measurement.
{"formula": "Ag2HgI4", "space_group": "I-4", "property": "surface energy and band edges", "of": {"face": "(1 1 0)", "termination": "half a plane of AgI2, with I at 2.06 Å beneath it as cut"}, "method": {"name": "r²SCAN+rVV10 on a slab, with HSE06 for the band edges that are marked so", "program": "dft", "known_error": "In our tests on ten faces, ionisation energies were on average 0.4 eV off in HSE06 and 0.8 in r²SCAN, and up to 1.1 and 1.7 too low (MgO), and seven faces' affinities 0.3 and 0.4 eV off on average, and up to 0.9 and 1.2; the surface energy is untested."}, "notes": ["The band edges are the crystal's own, and leave out the face's states in the gap.", "The cut leaves half of one plane on each side, and a face that ends in a whole plane can have very different values.", "The cut breaks 3.5 Ag–I (2.82 to 2.83 Å) and 1.8 Hg–I (2.82 Å) bonds per nm², for the two new faces together.", "The slab is bare and stoichiometric. A learned potential (PET-OMat) chose its cut and starting positions, from which r²SCAN+rVV10 relaxed it, with its middle held. A reconstruction may have been missed.", "The remaining notes are on the crystal's structure and ground state.", "r²SCAN+rVV10 puts Cu's and Ag's filled d levels too high, so such a compound's gap is typically 1 to 2 eV too narrow, and can close.", "With spin–orbit coupling a gap in r²SCAN+rVV10 is usually too narrow, so it needn't be nearer the real one than the gap without."], "caution": "Some of these results are doubtful; see the notes after them.", "values": {"surface_energy_J_per_m2": 0.25, "ionisation_energy_eV": 6.47, "electron_affinity_eV": 4.93, "ionisation_energy_hse06_eV": 6.91, "electron_affinity_hse06_eV": 4.7, "gap_at_face_eV": 1.34, "filled_surface_states_above_valence_top_eV": 0.2, "tensile_surface_stress_averaged_over_directions_N_per_m": 0.1, "outer_atoms_move_out_from_slab_middle_A": {"I": {"least": -0.09, "greatest": 0.35}, "Ag": -0.38}}, "structure": {"cell": {"a": 6.344, "c": 12.636}, "sites": [["Ag", "2a", 0, 0, 0], ["Ag", "2c", 0, 0.5, 0.25], ["Hg", "2b", 0, 0, 0.5], ["I", "8g", 0.23, 0.2703, 0.635]], "relaxed_in": "r²SCAN+rVV10", "starting_structure": "a measured one from the Crystallography Open Database", "slab": {"atoms": 70, "thickness_A": 22.4, "surface_cell": {"a": 8.97, "b": 12.64, "gamma": 90.0}}}, "ground_state": {"method": "r²SCAN+rVV10", "program": "dft", "energy_above_hull_meV_per_atom": 5, "magnetic_order": "none"}, "notes_on_the_results": {"notes": ["Relaxing forms new Ag–Ag bonds of 2.96 Å.", "It moves Ag atoms by up to 1.6 Å, so the values are of a face that has rearranged, and may no longer end as it was cut.", "The values leave out spin–orbit coupling, which takes the crystal's gap from 1.54 to 1.30 eV, and can move both band edges."]}, "run_times": {"this_property": ["The learned potential PET-OMat, first guess at the structure, which DFT may not use (7 atoms): 14 s on 4 vCPUs (AMD EPYC).", "The learned potential PET-OMat, screening and relaxations of candidate slabs, 5 runs (at most 128 atoms): from 40 s (1 face) to 5.6 min (14 faces) on 16 vCPUs, summing to 9.3 min.", "r²SCAN+rVV10 relaxation in a fixed cell, 8 runs (cell with vacuum): from 30 s (28 atoms, 4 k-points, 9 steps) to 2.8 min (70 atoms, 4 k-points, 9 steps) on 16 vCPUs, summing to 12 min.", "r²SCAN+rVV10 single point, 23 runs: from 13 s (28 atoms, 9 k-points, cell with vacuum) to 6.6 min (84 atoms, 27 k-points, cell with vacuum) on 16 vCPUs, summing to 31 min.", "r²SCAN+rVV10 single point, 7 runs: from 14 s (7 atoms, 60 k-points) to 43 s (14 atoms, 36 k-points) on 4 vCPUs, summing to 3.0 min.", "r²SCAN+rVV10 single point with band energies, 4 runs (cell with vacuum): from 77 s (42 atoms, 9 k-points, bands at 20 k-points) to 4.6 min (56 atoms, 8 k-points, bands at 17 k-points) on 16 vCPUs, summing to 13 min.", "r²SCAN+rVV10 single point with band energies, 2 runs (7 atoms, bands at 1 k-point): 7 s (32 k-points) and 8 s (4×4×4 k-mesh) on 4 vCPUs (Intel Xeon).", "HSE06 single point with band energies (7 atoms, 4×4×4 k-mesh, bands at 2 k-points): 48 s on 16 vCPUs (AMD EPYC).", "HSE06 single point, 3 runs (cell with vacuum): from 64 s (35 atoms, 2 k-points) to 2.1 min (28 atoms, 4 k-points) on 16 vCPUs, summing to 4.8 min.", "Together these used 19 vCPU-hours.", "These runs were for 8 cuts of its faces together."]}}